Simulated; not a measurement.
{"material": "amorphous Si₆₅Al₂₁B₁₄ oxide", "nominal_atomic_percent": {"Al": 7.43, "B": 4.96, "O": 64.6, "Si": 23.01}, "how_its_cells_were_made": "The learned potential PET-MAD-S 1.6 cooled 6 melts of about 98 atoms (starting temperature 3900 to 4500 K) at 110 to 120 K/ps, with its pressure corrected to DFT's, to 45% of their starting temperature, and then to 300 K in a few ps. VASP, in r²SCAN+rVV10 without spin, then relaxed each glass's atoms and volume at 0 K. Springs kept the hot anions from pairing. So fast a quench leaves more disorder than a real glass has, and the composition may really crystallise or unmix.", "cell": "Number 6 of 6. One cell's values scatter about the glass's.", "atoms_in_the_cell": {"Al": 7, "B": 5, "O": 62, "Si": 22}, "structure": {"method": "A learned potential's quench, last relaxed in r²SCAN+rVV10 by our DFT code.", "cubic_cell_side_angstrom": 11.159, "positions_angstrom": {"Al": [[8.99, 1.18, 2.21], [6.34, 2.74, 10.32], [9.86, 10.08, 7.9], [6.49, 1.96, 6.2], [3.19, 6.92, 0.26], [9.02, 2.31, 10.83], [6.92, 7.24, 3.77]], "B": [[2.43, 9.23, 1.61], [4.6, 2.23, 7.95], [4.97, 8.7, 5.35], [3.38, 6.61, 8.56], [8.91, 2.79, 6.79]], "O": [[6.41, 5.6, 3.9], [7.27, 1.44, 2.5], [5.26, 10.38, 1.27], [5.35, 9.9, 8.71], [4.42, 7.47, 8.22], [7.26, 10.11, 2.94], [3.06, 3.99, 1.69], [9.33, 0.51, 0.58], [8.9, 10.73, 9.24], [5.88, 3.4, 5.49], [8.63, 7.33, 3.82], [2.69, 6.86, 3.11], [0.4, 10.41, 8.1], [9.77, 5.07, 0.29], [5.4, 3.26, 0.47], [7.89, 3.74, 10.31], [5.08, 3.45, 3.11], [1.58, 1.21, 9.49], [3.88, 1.53, 1.66], [3.83, 7.97, 5.21], [9.58, 0.54, 3.69], [1.37, 1.4, 6.86], [6.98, 7.93, 8.15], [5.19, 1.06, 7.21], [6.46, 7.94, 1.87], [10.42, 2.44, 9.9], [1.21, 8.67, 1.99], [5.31, 2.68, 8.96], [0.09, 5.86, 7.34], [3.14, 8.6, 0.66], [4.62, 6.22, 0.95], [10.13, 5.38, 5.07], [9.36, 10.7, 6.31], [11.05, 6.68, 2.99], [4.03, 5.28, 4.79], [7.28, 0.73, 5.05], [2.95, 6.46, 9.81], [1.64, 4.04, 6.04], [7.23, 5.91, 0.45], [9.6, 8.39, 8.11], [7.54, 9.79, 0.24], [7.76, 2.31, 7.32], [1.71, 6.52, 5.36], [3.05, 10.84, 7.91], [5.79, 7.9, 10.48], [9.11, 4.95, 2.82], [8.6, 6.28, 9.43], [1.44, 3.55, 10.92], [0.38, 4.1, 2.05], [9.48, 2.15, 5.71], [9.36, 2.77, 1.41], [2.81, 5.88, 7.56], [4.89, 9.86, 6.12], [6.11, 8.4, 4.74], [1.65, 6.1, 1.01], [8.6, 6.32, 6.88], [9.52, 3.91, 7.26], [5.06, 0.27, 3.61], [7.45, 1.32, 10.49], [3.51, 2.76, 7.4], [1.18, 3.51, 8.42], [2.86, 10.35, 2.29]], "Si": [[1.55, 0.31, 8.1], [0.82, 2.64, 9.73], [8.47, 7.3, 8.16], [1.92, 2.9, 7.12], [1.65, 4.38, 1.09], [9.7, 6.16, 3.74], [9.87, 5.36, 6.65], [8.37, 5.29, 10.64], [9.97, 4.26, 1.68], [9.1, 0.65, 5.22], [5.39, 4.45, 4.35], [4.41, 3.08, 1.7], [1.27, 7.1, 2.37], [5.62, 8.29, 8.91], [4.21, 0.06, 2.2], [6.63, 9.58, 1.55], [6.68, 0.37, 3.53], [5.99, 6.91, 0.6], [4.58, 10.63, 7.48], [8.28, 11.02, 10.64], [1.53, 5.57, 6.65], [3.15, 6.62, 4.65]]}}, "density": {"method": "The volume that VASP's r²SCAN+rVV10 gave after the learned potential's quench.", "known_error": "It was 4% from the measured density (root mean square) in 45 oxide glasses and dense films.", "g_per_cm3": 2.21}, "thermal_conductivity": {"method": "Calculated by the harmonic theory of Allen and Feldman, in r²SCAN+rVV10 without spin, by our plane-wave PAW DFT code. That relaxed the cell's atoms again at its volume, to 0.003 eV/Å, and found its force constants by perturbation theory, at 500 eV and Γ. They were interpolated to 4×4×4 wavevectors, with the long-ranged forces of the Born charges. A mode's diffusivity sums its couplings to the others by the heat flux, and we gave that sum's delta function a Gaussian's standard deviation of 1.6 meV, which is four spacings of the lower half of the modes. The modes have Bose–Einstein statistics, and the structure is frozen at every temperature. Anharmonicity, the long free paths of sound waves, any electrons' heat and a film's interfaces are left out.", "known_error": "It usually reads low, and it failed its check on films. For about 55 bulk oxide glasses at room temperature, it gave a median 0.8 of the measured value, and 0.65 to 1.1 for eight in ten. About a quarter of those were measured as diffusivities, which we multiplied by our own heat capacities. For 19 oxide and nitride films the median was 0.8 too, but that range was 0.5 to 1.6, and it predicted the changes between one laboratory's films no better than assuming none. In–Zn and In–Ga–Zn oxides read 0.45 to 0.75, and no oxide of Hf or Zr could be checked. Other temperatures are nearly unchecked, and the cold values can be much lower still, as Si₃N₄'s was at 100 K.", "at_300_k_w_per_m_k": 0.814, "along_x_y_and_z_at_300_k_w_per_m_k": [0.843, 0.867, 0.733], "by_temperature_w_per_m_k": {"100 K": 0.404, "150 K": 0.563, "200 K": 0.674, "250 K": 0.755, "300 K": 0.814, "400 K": 0.896, "500 K": 0.946, "600 K": 0.979}}, "dielectric_response": {"method": "Perturbation theory in r²SCAN+rVV10 by our DFT code, on a shifted 2×2×2 mesh, with the ions' part from the harmonic modes at Γ. One soft mode can dominate that part in a cell.", "known_error": "These weren't themselves checked against measurements. In 356 oxide cells both constants were a median 2% above those of a method in VASP, whose static constant erred by about 25% against measured oxides. That one was 1.6 to 1.8 times too high for five of nine films with much La or Zr, and only 0.4 to 0.6 of the four highest measured constants, those of Nb₂O₅, SrTa₂O₆, LaLuO₃ and a bismuth borate.", "electronic_dielectric_constant": 2.19, "static_dielectric_constant": 4.08, "mean_born_charges_e": {"Al": 2.7, "B": 2.2, "O": -1.61, "Si": 3.18}}, "run_times": ["r²SCAN+rVV10 relaxation, perturbation theory with a field and Allen–Feldman sums in our DFT code (96 atoms): 353 s on 16 vCPUs (AMD EPYC)."]}